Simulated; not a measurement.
{"layers_of": "N(CH3)2", "formula": "C2H6N", "series": "Only the coverage changes.", "face": "Mo₅Si₃(110)", "about": "Part of a network of reactions for the thermal atomic layer deposition of Mo5Si3 on itself. The slab was cut from the crystal at rev-vdW-DF2's lattice (a = 9.661, c = 4.905 Å), and is 6.8 Å thick, with its lowest 39% of atoms held and Si outermost. In rev-vdW-DF2 it had the lowest surface energy of 18 endings of 3 low-index faces that aren't polar, each in its smallest cell, at chemical potentials midway between those of the film's equilibria with its two neighbouring solids. In rev-vdW-DF2's tests of this slab with Cl, CO and an adatom, a finer k-mesh than the energies' moved an energy of adsorption by up to 0.01 eV (0.7%), a wider cell (where the site was the same) by 0.010 eV (0.5%), and more held layers by 0.11 eV (5.8%), where the percentages are of those energies' mean size.", "method": "Plane-wave PAW DFT in our DFT code. rev-vdW-DF2 made the structures and vibrations, from starts that learned potentials proposed, and r²SCAN+rVV10, optB88-vdW and RPBE are single points on those structures. optB88-vdW is close kin to rev-vdW-DF2, so their agreement shows little. RPBE has no dispersion, so it binds large fragments too weakly, to the slab and to each other. A star marks what is adsorbed. Energies are electronic, with no zero-point energy unless they say so. PET-MAD ran with D3 dispersion. The slab is Mo30Si24, with its lowest 21 atoms held, in a cell of 1.01 nm² by 25 Å, with a dipole correction. Its k-mesh is 2×2 shifted for structures and 3×3 for energies, which are extrapolated from a Gaussian smearing of 0.2 eV. Each energy had a search for lower electronic states. rev-vdW-DF2's also tested for a magnet, and the other methods have spin only where it found one. Each layer is the lowest that was found with every copy whole and touching the slab, and with no atom of the slab over about 1.8 Å from its site. It has to repeat with the cell, so an order that doesn't fit is missed. Copies may not come within bonding distance, of about 1.25 single bonds, except by metal, Si or B atoms, or as bare P. Nothing here tests a layer against breaking up, or against a compound of the film.", "known_errors": ["Against 9 binding energies of H, O and small molecules on Ru, Rh and Ir, derived from measurements, the mean absolute error was 0.33 eV (29% of the mean size) in rev-vdW-DF2, 0.49 (43%) in r²SCAN+rVV10, 0.33 (29%) in optB88-vdW and 0.29 (25%) in RPBE. In rev-vdW-DF2, all of them were too strong. RPBE's error is mostly that of NH₃ and two alkanes, which it binds too weakly or not at all. In rev-vdW-DF2, 7 differences between them of over 0.2 eV (0.61 on average) were 25% off, and 100% had the right sign. So rev-vdW-DF2 missed our pass mark (0.2 eV and 25%, with differences under 50% off and 85% right in sign). Trends between faces are barely tested. No measured case had a halogen, a precursor or a large ligand, or was on Mo or a compound.", "Against the 7 densest layers seen in vacuum on Ru and Rh, the mean absolute error was 0.10 of a layer (17% of the mean size) in rev-vdW-DF2, 0.14 (23%) in r²SCAN+rVV10, 0.10 (17%) in optB88-vdW and 0.08 (14%) in RPBE. Ours end where one more molecule binds by under 30 kT, partly at assumed temperatures, and Cl's and Br's were 56% and 31% too dense in rev-vdW-DF2, though slow sticking may limit the measured ones. Against 2 measured falls of binding with coverage on Ru, the mean absolute error was 0.18 eV (41% of the mean size) in rev-vdW-DF2, 0.15 (34%) in r²SCAN+rVV10, 0.18 (40%) in optB88-vdW and 0.07 (16%) in RPBE. So rev-vdW-DF2 met our pass mark (20% in the layers, and 0.2 eV and 50% in the falls). No measured case was of a large ligand, or on Mo or a compound.", "For 42 random fragments and faces, a search twice as long from another seed differed by 0.010 eV a copy on average over 216 counts (4% of their mean change with coverage), and 0.24 at worst, where no atom of the slab had moved by over 0.8 Å. Where one had, it was 0.037 eV a copy on average over 69 counts (11% of their mean change with coverage), and 0.23 at worst.", "In 54 random cases with no spin in the narrower cells, VASP's r²SCAN+rVV10 gave the changes in a copy's mean energy with coverage within 0.011 eV of this program's on average (2.4% of their mean size), and 0.05 eV at worst."], "search": "At each count the learned potential PET-MAD began 48 to 96 relaxations, of ordered and random arrangements and of changes to the lowest. Another learned potential also ranked the lowest, with short anneals. DFT relaxed up to 4 of each count, and a lower one may exist.", "reaction": "2 CH4(g) + NH3(g) → N(CH3)2* + 2.5 H2(g)", "how_to_read": "A further copy's energy is the mean for those added since the row before. Structures have z from the clean slab's highest atom, and leave out H. Distances between copies leave out H.", "clean_face_in_rev-vdW-DF2": {"sides_Å": [[10.04, 0.0], [-0.74, 10.01]], "repeats_of_its_smallest_cell": 3, "work_function_eV": 4.92, "highest_atoms_Å": "Mo 1.76 9.10 -2.03; Mo 5.35 5.76 -2.03; Mo 8.95 2.43 -2.03; Mo 5.74 2.58 -2.03; Mo 8.59 9.25 -2.03; Mo 2.15 5.92 -2.03; Si 4.12 0.83 -0.90; Si 6.97 7.51 -0.90; Si 0.53 4.17 -0.90; Mo 3.24 3.49 -1.02; Mo 6.84 0.16 -1.02; Mo -0.35 6.83 -1.02; Mo 1.40 1.51 -1.02; Mo 4.26 8.19 -1.02; Mo 7.85 4.85 -1.02; Si 0.16 9.18 0.00; Si 3.75 5.84 0.00; Si 7.34 2.50 0.00; Si 1.95 7.51 0.00; Si 5.55 4.17 0.00; Si 9.14 0.83 0.00"}, "layers": [{"copies": 1, "per_nm²": 1.0, "each_further_copy_eV": {"rev-vdW-DF2": 0.56, "r²SCAN+rVV10": 0.76, "optB88-vdW": 0.48, "RPBE": 1.82, "range": "1.34 eV, 148% of their mean size (0.28 eV without RPBE)", "signs": "agree"}, "in_rev-vdW-DF2": {"copies_by_their_bonds": {"N to 2 Mo": 1}, "bonds_to_the_slab_Å": {"N–Mo": "2.18 to 2.19"}, "mean_bader_charge_e": -0.43, "work_function_eV": 4.4, "largest_move_of_a_slab_atom_Å": 0.2, "structure_Å": "C 9.63 5.05 1.84; N 8.77 5.84 0.93; C 7.91 6.63 1.84"}}, {"copies": 2, "per_nm²": 2.0, "each_further_copy_eV": {"rev-vdW-DF2": 0.99, "r²SCAN+rVV10": 1.18, "optB88-vdW": 0.91, "RPBE": 2.38, "range": "1.47 eV, 108% of their mean size (0.27 eV without RPBE)", "signs": "agree"}, "mean_of_all_copies_eV": {"rev-vdW-DF2": 0.77, "r²SCAN+rVV10": 0.97, "optB88-vdW": 0.69, "RPBE": 2.1}, "in_rev-vdW-DF2": {"copies_by_their_bonds": {"N to 2 Mo": 2}, "bonds_to_the_slab_Å": {"N–Mo": "2.17 to 2.21"}, "to_the_nearest_other_copy_Å": "3.20", "mean_bader_charge_e": -0.45, "work_function_eV": 4.01, "largest_move_of_a_slab_atom_Å": 0.23, "structure_Å": "C 3.19 2.14 1.90; N 2.22 2.68 0.93; C 1.24 3.40 1.78; C 4.31 9.54 1.90; N 5.28 9.00 0.93; C 6.26 8.28 1.77"}}, {"copies": 3, "per_nm²": 3.0, "each_further_copy_eV": {"rev-vdW-DF2": 1.21, "r²SCAN+rVV10": 1.44, "optB88-vdW": 1.1, "RPBE": 1.92, "range": "0.82 eV, 58% of their mean size (0.34 eV without RPBE)", "signs": "agree"}, "mean_of_all_copies_eV": {"rev-vdW-DF2": 0.92, "r²SCAN+rVV10": 1.13, "optB88-vdW": 0.83, "RPBE": 2.04}, "in_rev-vdW-DF2": {"copies_by_their_bonds": {"N to 1 Si": 2, "N to 2 Mo": 1}, "bonds_to_the_slab_Å": {"N–Mo": "2.19", "N–Si": "1.76"}, "to_the_nearest_other_copy_Å": "3.83", "mean_bader_charge_e": -0.64, "work_function_eV": 3.73, "largest_move_of_a_slab_atom_Å": 0.19, "structure_Å": "C 4.18 6.96 2.67; N 3.74 5.84 1.87; C 3.31 4.70 2.66; C 10.23 1.35 2.67; N 9.14 0.83 1.87; C 8.04 0.30 2.67; C 9.62 5.05 1.83; N 8.77 5.84 0.93; C 7.92 6.63 1.83"}}, {"copies": 4, "per_nm²": 4.0, "each_further_copy_eV": {"rev-vdW-DF2": 1.27, "r²SCAN+rVV10": 1.47, "optB88-vdW": 1.16, "RPBE": 2.98, "range": "1.82 eV, 106% of their mean size (0.31 eV without RPBE)", "signs": "agree"}, "mean_of_all_copies_eV": {"rev-vdW-DF2": 1.01, "r²SCAN+rVV10": 1.21, "optB88-vdW": 0.91, "RPBE": 2.27}, "in_rev-vdW-DF2": {"copies_by_their_bonds": {"N to 1 Si": 2, "N to 2 Mo": 2}, "bonds_to_the_slab_Å": {"N–Mo": "2.17 to 2.27", "N–Si": "1.77"}, "to_the_nearest_other_copy_Å": "3.24 to 3.63", "mean_bader_charge_e": -0.61, "work_function_eV": 3.56, "largest_move_of_a_slab_atom_Å": 0.22, "structure_Å": "C 7.46 1.76 2.92; N 7.65 2.79 1.92; C 7.91 4.09 2.52; C -0.42 7.59 2.52; N -0.16 8.89 1.92; C 0.05 9.91 2.92; C 3.36 2.26 1.88; N 2.31 2.70 0.94; C 1.37 3.48 1.76; C 6.13 8.20 1.76; N 5.19 8.98 0.94; C 4.14 9.42 1.88"}}, {"copies": 5, "per_nm²": 5.0, "each_further_copy_eV": {"rev-vdW-DF2": 1.74, "r²SCAN+rVV10": 1.93, "optB88-vdW": 1.62, "RPBE": 3.21, "range": "1.59 eV, 75% of their mean size (0.31 eV without RPBE)", "signs": "agree"}, "mean_of_all_copies_eV": {"rev-vdW-DF2": 1.15, "r²SCAN+rVV10": 1.36, "optB88-vdW": 1.05, "RPBE": 2.46}, "in_rev-vdW-DF2": {"copies_by_their_bonds": {"N to 1 Si": 3, "N to 2 Mo": 2}, "bonds_to_the_slab_Å": {"N–Mo": "2.19 to 2.21", "N–Si": "1.78 to 1.80"}, "to_the_nearest_other_copy_Å": "3.11 to 3.51", "mean_bader_charge_e": -0.63, "work_function_eV": 3.37, "largest_move_of_a_slab_atom_Å": 0.28, "structure_Å": "C 2.90 6.66 2.92; N 3.75 5.84 2.08; C 4.60 5.03 2.92; C 7.66 1.82 2.97; N 7.66 2.85 1.94; C 7.97 4.15 2.51; C -0.49 7.52 2.50; N -0.17 8.83 1.94; C -0.13 9.84 2.97; C 3.19 2.09 1.85; N 2.23 2.66 0.89; C 1.27 3.41 1.73; C 6.23 8.26 1.73; N 5.27 9.02 0.89; C 4.31 9.60 1.85"}}, {"copies": 6, "per_nm²": 6.0, "each_further_copy_eV": {"rev-vdW-DF2": 3.47, "r²SCAN+rVV10": 3.6, "optB88-vdW": 3.4, "RPBE": 5.75, "range": "2.35 eV, 58% of their mean size (0.20 eV without RPBE)", "signs": "agree"}, "mean_of_all_copies_eV": {"rev-vdW-DF2": 1.54, "r²SCAN+rVV10": 1.73, "optB88-vdW": 1.44, "RPBE": 3.01}, "in_rev-vdW-DF2": {"copies_by_their_bonds": {"N to 1 Si": 3, "N to 2 Mo": 3}, "bonds_to_the_slab_Å": {"N–Mo": "2.18 to 2.28", "N–Si": "1.78 to 1.81"}, "to_the_nearest_other_copy_Å": "2.90 to 3.27", "mean_bader_charge_e": -0.61, "work_function_eV": 3.42, "largest_move_of_a_slab_atom_Å": 0.32, "structure_Å": "C 4.75 3.30 2.83; N 5.55 4.17 2.02; C 6.35 5.04 2.83; C 2.80 6.27 2.85; N 2.11 7.31 2.12; C 1.58 8.25 3.09; C 4.67 10.20 1.78; N 5.18 9.18 0.87; C 5.68 8.15 1.78; C 1.64 3.25 1.79; N 2.30 2.30 0.89; C 2.54 1.14 1.77; C 8.29 2.07 2.85; N 8.99 1.03 2.12; C 9.52 0.10 3.09; C 9.45 5.09 1.79; N 8.80 6.04 0.89; C 8.56 7.20 1.77"}}, {"copies": 7, "per_nm²": 7.0, "each_further_copy_eV": {"rev-vdW-DF2": 5.03, "r²SCAN+rVV10": 5.1, "optB88-vdW": 5.02, "RPBE": 7.3, "range": "2.28 eV, 41% of their mean size (0.08 eV without RPBE)", "signs": "agree"}, "mean_of_all_copies_eV": {"rev-vdW-DF2": 2.04, "r²SCAN+rVV10": 2.21, "optB88-vdW": 1.95, "RPBE": 3.62}, "in_rev-vdW-DF2": {"copies_by_their_bonds": {"N to 1 Si": 4, "N to 2 Mo": 3}, "bonds_to_the_slab_Å": {"N–Mo": "2.14 to 2.28", "N–Si": "1.80 to 1.83"}, "to_the_nearest_other_copy_Å": "2.82 to 2.88", "mean_bader_charge_e": -0.62, "work_function_eV": 3.21, "largest_move_of_a_slab_atom_Å": 0.45, "structure_Å": "C 8.44 1.76 2.81; N 9.14 0.84 1.98; C 9.84 -0.07 2.82; C 2.68 8.51 2.93; N 1.65 7.90 2.11; C 0.55 7.52 2.98; C 4.83 3.19 2.94; N 5.85 3.79 2.11; C 6.95 4.18 2.97; C 2.68 5.41 3.16; N 3.75 5.84 2.27; C 4.82 6.28 3.15; C 5.93 8.78 1.81; N 5.16 9.54 0.84; C 4.78 10.71 1.62; C 9.67 5.04 1.56; N 8.77 5.85 0.75; C 7.87 6.67 1.55; C 2.71 0.99 1.63; N 2.34 2.15 0.84; C 1.57 2.93 1.80"}}, {"copies": 8, "per_nm²": 8.0, "mean_of_all_copies_eV": {"rev-vdW-DF2": 2.89, "r²SCAN+rVV10": 3.15, "optB88-vdW": 2.78, "RPBE": 4.52}, "in_rev-vdW-DF2": {"copies_by_their_bonds": {"N to 1 Si": 4, "N to 2 Mo": 2, "N to 1 Mo": 1, "H to 1 Si; N to 2 Mo": 1}, "bonds_to_the_slab_Å": {"H–Si": "1.81", "N–Mo": "2.10 to 2.27", "N–Si": "1.82 to 1.86"}, "to_the_nearest_other_copy_Å": "2.61 to 2.90", "mean_bader_charge_e": -0.61, "work_function_eV": 3.09, "largest_move_of_a_slab_atom_Å": 1.72, "structure_Å": "C 3.60 1.60 1.38; N 2.55 2.39 0.73; C 1.62 2.80 1.76; C 9.54 5.26 1.55; N 8.73 6.16 0.77; C 8.15 7.21 1.61; C 6.25 1.08 2.89; N 6.77 -0.12 2.29; C 6.81 -1.08 3.38; C 8.84 2.55 2.64; N 9.20 1.26 2.13; C 9.32 0.42 3.31; C 3.38 6.30 4.10; N 2.54 5.59 3.15; C 1.53 4.95 3.97; C 4.72 3.70 3.18; N 5.61 4.12 2.12; C 6.74 4.70 2.81; C 1.32 9.98 3.21; N 0.75 9.14 2.15; C 0.62 7.86 2.81; C 5.17 6.89 1.47; N 4.67 8.11 0.94; C 3.63 8.60 1.83"}}], "denser_layers": "The search stopped once further copies bound over 3.5 eV more weakly than a lone one on PET-MAD. Beyond 6 in the cell further copies bind over 3.5 eV more weakly than a lone one in rev-vdW-DF2, so those rows are forced packings. A real layer may saturate well before that, or take up more by rebuilding the face further.", "whether_the_methods_agree_on_further_copies": {"margin_eV": 0.05, "on_each_member's_sign": {"agree": 7, "disagree": 0}, "on_each_pair's_order": {"agree": 19, "disagree": 1, "too_close_to_tell": 1}}, "doubts": ["Some of these results are doubtful; see the notes after them."], "notes_on_the_results": {"doubts": ["With 8 in the cell, atoms of the slab move by up to 1.7 Å, which the listed structures don't show. So those energies include a lifting of atoms or a rebuilding of the face, which wasn't searched for itself. They can lie several eV a cell above the lowest, so no further copy's energy is listed between such a row and the next."]}, "run_times": ["a search for a fragment's layers with the learned potential PET-MAD (126 atoms): 3,230 s on 16 vCPUs (Intel Xeon).", "anneals by molecular dynamics, and relaxations with a learned potential, and not DFT, 8 runs (63 to 126 atoms): 97 to 128 s each on one shared H100.", "relaxations with a learned potential, and not DFT, 8 runs (63 to 126 atoms): 1 to 2 s each on one shared H100.", "rev-vdW-DF2 relaxation of a slab in our DFT code, 31 runs (54 to 126 atoms): 20 to 497 s each on 16 vCPUs (AMD EPYC, Intel Xeon).", "rev-vdW-DF2 single point on a slab in our DFT code, with a search for lower electronic states, 10 runs (54 to 126 atoms): 17 to 699 s each on 16 vCPUs (AMD EPYC, Intel Xeon).", "r²SCAN+rVV10 single point on a slab in our DFT code, with a search for lower electronic states, 9 runs (54 to 126 atoms): 51 to 454 s each on 16 vCPUs (AMD EPYC, Intel Xeon).", "optB88-vdW single point on a slab in our DFT code, with a search for lower electronic states, 9 runs (54 to 126 atoms): 37 to 121 s each on 16 vCPUs (AMD EPYC, Intel Xeon).", "RPBE single point on a slab in our DFT code, with a search for lower electronic states, 9 runs (54 to 126 atoms): 27 to 91 s each on 16 vCPUs (AMD EPYC, Intel Xeon)."]}